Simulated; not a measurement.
{"step": "Si2Cl6* → SiCl2SiCl3* + Cl*", "face": "NiSi(010)", "about": "Part of a network of reactions for the thermal atomic layer deposition of NiSi on itself. The slab was cut from the crystal at rev-vdW-DF2's lattice (a = 5.156, b = 3.364, c = 5.600 Å), and is 6.7 Å thick, with its lowest 40% of atoms held and Ni and Si outermost. In rev-vdW-DF2 its surface energy is 16% above that of the lowest face that was tried, (111), at chemical potentials midway between those of the film's equilibria with its two neighbouring solids. In rev-vdW-DF2's tests of this slab with Cl, CO and an adatom, a finer k-mesh than the energies' moved an energy of adsorption by up to 0.01 eV (0.9%), a wider cell (where the site was the same) by 0.05 eV (3.9%), and more held layers by 0.03 eV (2.3%), where the percentages are of those energies' mean size. Large adsorbates in the wide cell also shift the top atoms sideways, by up to 0.5 Å, which those tests don't cover. ", "method": "Plane-wave PAW DFT in our DFT code. rev-vdW-DF2 made the structures and vibrations, from starts that learned potentials proposed, and r²SCAN+rVV10, optB88-vdW and RPBE are single points on those structures. optB88-vdW is close kin to rev-vdW-DF2, so their agreement shows little, and RPBE has no dispersion, so it binds large fragments too weakly. A star marks what is adsorbed. Each fragment is alone in its cell on a clean face, where a film that grows is crowded and rough. Energies are electronic, with no zero-point energy unless they say so. The slab is Ni40Si40, with its lowest 32 atoms held, in a cell of 1.16 nm² by 25 Å, with a dipole correction. Its k-mesh is 2×2 shifted for structures and 3×3 shifted for energies, which are extrapolated from a Gaussian smearing of 0.2 eV. Each energy had a search for lower electronic states. rev-vdW-DF2's also tested for a magnet, and the other methods have spin only where it found one. Wavenumbers are with the slab held still, so by the reduced mass the stretch of a bond to one of its atoms is too low, by up to about half where that atom is much the lighter. Reactants and products are each at their lowest found, and apart, from runs that aren't among those timed here. For a metal complex that any cycle doses, a whole silane, H2, O2, O3 and N2O, that is only among the forms in which it lands from the gas. Free molecules and solids were relaxed in rev-vdW-DF2 too, in cells and meshes of their own, and each method has one cutoff for them and the slab. Atoms count as bonded within 1.22 times the sum of their covalent radii plus 0.1 Å, and hollows of different stacking aren't told apart.", "search": "The learned potential PET-MAD began 18 scans and 40 guesses with the bonds half made, and refined the lowest, which it also tried at 24 other places. Another learned potential climbed from 32 copies of the lowest tops. DFT tried 2 of the lowest paths, and a lower one may exist. Moves between sites and conformers are taken to be faster than the step. One calculator jumped between all these structures, which is the likely cause of any warning on its trajectory's energy.", "known_errors": ["Against 15 barriers of small molecules on Ru, Rh, Ir and NiAl, derived from measurements (three are those of functionals that match molecular beams, one of them RPBE), the mean absolute error was 0.41 eV (46% of the mean size) in rev-vdW-DF2, 0.50 (55%) in r²SCAN+rVV10, 0.35 (39%) in optB88-vdW and 0.16 (18%) in RPBE. On average rev-vdW-DF2 put the 7 from the gas 0.56 eV (77%) too low, the 5 splittings on the surface 0.29 eV (31%) too low and the 3 recombinations 0.28 eV (22%) too high. In rev-vdW-DF2, 29 differences between them of over 0.2 eV (0.87 on average) were 58% off, and 86% had the right sign. So rev-vdW-DF2 missed our pass mark (0.2 eV and 25%, with differences under 50% off and 85% right in sign). RPBE met it. Trends between faces are barely tested. No measured case had a halogen, a precursor or a large ligand, or was on Mo or a silicide.", "A random 162 steps were searched again on PET-MAD alone, about three times as hard and from another seed. In rev-vdW-DF2 its top was over 0.1 eV lower (about 14% of a typical barrier) in 24, and that much higher in 11. Only 10 of the lower ones were converged saddles that lead to the products, and those were at most 0.5 eV lower.", "As a test of the program alone, VASP made r²SCAN+rVV10 single points on the same structures for 1099 steps of smaller fragments without spin. Its barriers differed from our DFT code's by a mean 0.004 eV (0.6% of their mean size), and by at most 0.03."], "outcome": "The top is a saddle that was converged on DFT's forces, with a negative curvature along its mode. DFT relaxations from its two sides gave the structures before and after it. Those could stop at 0.05 eV/Å, so either may be a shelf and no true minimum. It's the highest point of a path of several stages, not all of which DFT followed. The reactants are still whole on both sides of this saddle, so it only changes how they're bound. A further search went on from there towards the products, and its top lies 0.63 eV lower in rev-vdW-DF2.", "top_above_the_reactants_eV": {"rev-vdW-DF2": 0.27, "r²SCAN+rVV10": 0.25, "optB88-vdW": 0.35, "RPBE": 0.83, "range": "0.58 eV, 136% of their mean size (0.10 eV without RPBE)"}, "top_above_the_free_molecule_eV": {"rev-vdW-DF2": -0.27, "r²SCAN+rVV10": -0.39, "optB88-vdW": -0.36, "RPBE": 1.36, "range": "1.75 eV, 294% of their mean size (0.12 eV without RPBE)", "signs": "differ, but only by RPBE's"}, "reaction_energy_eV": {"rev-vdW-DF2": -1.47, "r²SCAN+rVV10": -1.72, "optB88-vdW": -1.34, "RPBE": -0.75, "range": "0.97 eV, 73% of their mean size (0.38 eV without RPBE)", "signs": "agree"}, "rates": {"about": "By transition-state theory, at kT/h over the highest in free energy of the top and the two sides, with no tunnelling, diffusion or count of equivalent paths. Where two fragments meet, a constant is per site, and is to be multiplied by both coverages. The adsorbate's atoms vibrate harmonically on a rigid slab, with imaginary modes and those under 50 cm⁻¹ raised to that, which understates the entropy of what is loosely bound.", "°C": [200, 300, 400], "forward": {"rev-vdW-DF2_zero_point_change_to_the_top_eV": -0.02, "rev-vdW-DF2_prefactor_over_the_top_at_300_°C_per_s": "1.4e+12", "log10_rate_constant_per_s": {"rev-vdW-DF2": [9.5, 9.9, 10.3], "r²SCAN+rVV10": [9.7, 10.2, 10.5], "optB88-vdW": [8.6, 9.2, 9.7], "RPBE": [3.5, 5.1, 6.1], "range": [6.2, 5.1, 4.4], "range_without_RPBE": [1.1, 1.0, 0.8]}}, "backward": {"rev-vdW-DF2_zero_point_change_to_the_top_eV": 0.01, "rev-vdW-DF2_prefactor_over_the_top_at_300_°C_per_s": "5.5e+12", "log10_rate_constant_per_s": {"rev-vdW-DF2": [-6.0, -2.7, -0.4], "r²SCAN+rVV10": [-8.3, -4.6, -2.0], "optB88-vdW": [-5.4, -2.2, 0.0], "RPBE": [-4.2, -1.2, 0.8], "range": [4.1, 3.4, 2.8], "range_without_RPBE": [2.9, 2.4, 2.0]}}, "from_the_gas": {"about": "Of an ideal gas that is trapped at every collision, and then either leaves or takes this step, on 15 sites a nm².", "collisions_per_site_and_s_at_10_Pa": [4900.0, 4500.0, 4100.0], "log10_chance_per_collision": {"rev-vdW-DF2": [-2.4, -2.7, -2.9], "r²SCAN+rVV10": [-1.1, -1.7, -2.0], "optB88-vdW": [-1.5, -2.0, -2.3], "RPBE": [-19.8, -17.1, -15.1], "range": [18.7, 15.4, 13.1], "range_without_RPBE": [1.3, 1.0, 0.9]}}}, "in_rev-vdW-DF2": {"apart": {"Si2Cl6*": "no bond to the slab", "Cl*": "Cl to 1 Si", "SiCl2SiCl3*": "Si to 1 Si (×2); Cl to 1 Ni (×2)"}, "along_the_path": {"before": {"eV_against_the_top_on_the_structures_mesh": -0.27, "parting_Si2–Cl3_Å": 2.05, "bonded": "no bond to the slab"}, "top": {"eV_against_the_top_on_the_structures_mesh": 0.0, "parting_Si2–Cl3_Å": 2.12, "bonded": "Cl to 1 Ni (×2)"}, "after": {"eV_against_the_top_on_the_structures_mesh": -0.4, "parting_Si2–Cl3_Å": 2.37, "bonded": "Si to 1 Si; Cl to 1 Ni (×3)"}}, "at_the_top": {"bonds_to_the_slab_Å": {"Cl3–Ni(s)": [2.52], "Cl8–Ni(s)": [2.63]}, "own_bonds_Å": {"Cl1–Si2": 2.09, "Si2–Cl3": 2.12, "Si2–Cl4": 2.1, "Si2–Si5": 2.36, "Si5–Cl6": 2.05, "Si5–Cl7": 2.06, "Si5–Cl8": 2.09}, "bader_charge_e": -0.27, "bader_charges_e": {"Cl1": -0.72, "Si2": 1.96, "Cl3": -0.71, "Cl4": -0.71, "Si5": 2.07, "Cl6": -0.7, "Cl7": -0.72, "Cl8": -0.72}, "work_function_eV": {"clean": 5.01, "with_it": 4.99}, "d_band_centre_of_the_bonded_atoms_when_clean_eV": -1.77, "largest_move_of_a_slab_atom_Å": 0.18, "wavenumbers_cm-1": "75i 24 31 36 51 55 64 80 83 104 124 134 151 173 178 205 218 292 400 448 487 518 539 561", "structure_Å": "Cl1 0.00 0.00 2.41; Si2 -0.43 1.95 3.05; Cl3 -2.30 2.66 2.33; Cl4 -1.02 1.56 5.02; Si5 1.44 3.32 3.50; Cl6 1.61 3.86 5.47; Cl7 3.16 2.32 2.98; Cl8 1.35 5.12 2.45; Ni(s) -3.06 1.87 0.06; Ni(s) 2.02 4.41 0.01"}}, "notes": ["Si2Cl6* is taken as it lands from the gas, with no full bond from its Si to the slab. A form with one may be much lower, and may be the one in which it lands on another face.", "In RPBE the reactant lies above the free molecule at this structure, so that method's rates here mean little."], "run_times": ["a search for a fragment's poses with the learned potential PET-MAD (88 atoms): 598 s on 16 vCPUs (AMD EPYC).", "a search for a step's saddles with the learned potential PET-MAD, 2 runs (88 atoms): 1,064 to 1,430 s each on 16 vCPUs (AMD EPYC).", "rev-vdW-DF2 search for a saddle and its ends in our DFT code, with the learned potential PET-MAD choosing the steps, 3 runs (88 atoms): 542 to 1,133 s each on 16 vCPUs (AMD EPYC, Intel Xeon).", "rev-vdW-DF2 relaxation of a slab in our DFT code (80 atoms): 40 s on 16 vCPUs (Intel Xeon).", "rev-vdW-DF2 single point on a slab in our DFT code, with a search for lower electronic states, 3 runs (80 to 88 atoms): 38 to 545 s each on 16 vCPUs (AMD EPYC, Intel Xeon).", "r²SCAN+rVV10 single point on a slab in our DFT code, with a search for lower electronic states, 2 runs (80 to 88 atoms): 334 to 477 s each on 16 vCPUs (Intel Xeon).", "optB88-vdW single point on a slab in our DFT code, with a search for lower electronic states, 2 runs (80 to 88 atoms): 35 to 45 s each on 16 vCPUs (AMD EPYC).", "RPBE single point on a slab in our DFT code, with a search for lower electronic states, 2 runs (80 to 88 atoms): 28 to 61 s each on 16 vCPUs (AMD EPYC, Intel Xeon).", "searches for saddles and their ends with a learned potential, and not DFT (88 atoms): 21 s on one shared H100.", "rev-vdW-DF2 force constants of an adsorbate by finite differences in our DFT code, 2 runs (88 atoms): 325 to 670 s each on 16 vCPUs (AMD EPYC, Intel Xeon)."]}